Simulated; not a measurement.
{"formula": "PbO", "space_group": "Aem2", "property": "band gap under pressure", "method": {"name": "r²SCAN+rVV10, from cells of slightly less and more volume with the shape and atoms relaxed, at 0 K", "program": "dft", "known_error": "In our tests of r²SCAN on nine mostly stiff crystals without moments, the gap's dE/d ln V was on average 1.0 eV from the measured one and its dE/dP 7 meV per GPa, though a soft crystal's error per GPa can be many times that."}, "notes": ["Its molecules, chains or layers are only weakly bound to one another, so the modulus, and any slope per GPa, is rough.", "The slopes leave out spin–orbit coupling, which can change them.", "The remaining notes are on the crystal's structure and ground state.", "The gap in r²SCAN+rVV10 is typically 20 to 30% too narrow, by our tests.", "With spin–orbit coupling a gap in r²SCAN+rVV10 is usually too narrow, so it needn't be nearer the real one than the gap without."], "caution": "Some of these results are doubtful; see the notes after them.", "structure": {"cell": {"a": 6.057, "b": 4.871, "c": 5.07}, "sites": [["Pb", "4c", 0.229, 0.25, 0], ["O", "4c", 0.1344, 0.25, 0.444]], "relaxed_in": "r²SCAN+rVV10", "starting_structure": "a calculated one from the Open Quantum Materials Database"}, "values": {"gap_slope_with_pressure_meV_per_GPa": -67.7, "gap_slope_with_log_volume_eV": 1.88, "least_direct_gap_slope_with_log_volume_eV": 2.81, "hydrostatic_bulk_modulus_GPa": 27.8}, "measured": ["Measured on PbO (phase not stated): bulk modulus 23.1 GPa.", "Measured on PbO (massicot (β-PbO), Pbcm): bulk modulus 23 GPa (298 K, isothermal)."], "ground_state": {"method": "r²SCAN+rVV10", "program": "dft", "energy_above_hull_meV_per_atom": 36, "band_gap_eV": 2.06, "band_gap_with_spin_orbit_eV": 1.87, "magnetic_order": "none"}, "notes_on_the_results": {"notes": ["With 2% less and more volume (steps of 0.02 in ln V), and the shape and atoms relaxed, the pressure changes by +0.61 and −0.50 GPa, which is a bulk modulus of 27.8 GPa. Each 1% of volume changes a by 0.62%, b by 0.04% and c by 0.34%.", "The r²SCAN+rVV10 gap changes by −36 meV when squeezed and by +40 meV when stretched, so dE/d ln V is 1.88 eV and dE/dP is −67.7 meV per GPa.", "The least direct gap changes by −55 meV when squeezed and by +57 meV when stretched, so its dE/d ln V is 2.81 eV and its dE/dP is −101.1 meV per GPa.", "Its elastic constants didn't settle whether the structure is mechanically stable, and these results are for it with its symmetry kept.", "The remaining notes are on the crystal's structure and ground state.", "The crystal lies 36 meV per atom above another structure of this formula, a measured one (COD 9012701) in space group P4/nmm."]}, "run_times": {"this_property": ["r²SCAN+rVV10 relaxation in a fixed cell, 6 runs (4 atoms, 480 k-points): from 6 s (1 step) to 18 s (4 steps) on 4 vCPUs (AMD EPYC), summing to 76 s.", "r²SCAN+rVV10 single point with band energies, 3 runs (4 atoms, 128 k-points): from 5 s (bands at 69 k-points) to 7 s (bands at 58 k-points) on 4 vCPUs (AMD EPYC), summing to 18 s.", "Together these used 6.3 vCPU-minutes."]}}